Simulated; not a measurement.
{"formula": "BiVO4", "space_group": "Pbcn", "property": "point defect", "of": {"defect": "Pb on Bi's site"}, "method": {"name": "HSE06 supercell at one k-point, with the atoms held where r²SCAN left them after a search in PBEsol, and corrected for its size", "program": "VASP 6.6.1, with our DFT code for the band gap and the permittivities, and pydefect 0.10.1 for the correction", "known_error": "Only two deep acceptors' levels were checked, which were 0.06 and 0.13 eV deeper than measured."}, "notes": ["Charges from +1 to −1 were calculated, in a supercell of 96 atoms whose images lie 10.6 Å apart. There, at one mean-value k-point, away from Γ, VASP relaxed nine defect structures with PBEsol, and then, with r²SCAN, the best at each charge that the defect held. A relaxation stops, often at its first step in the second functional, once it is predicted to gain under 4 meV more in the first or 8 meV in the second, and that gain is counted. One that runs out of steps may have up to 50 meV left. The size correction (after Kumagai and Oba) uses a static permittivity taken as 34 to 189 by axis. In our DFT code's perturbation theory with r²SCAN a polar vibration is too near zero in frequency to fix the permittivity, and that vibration is taken as real and very soft.", "Spin–orbit coupling is left out, and could move a level in the 6p shell of Pb by half an eV or more, though hardly one in its 6s shell.", "Only the nearest neighbours are listed, so longer bonds may be left out.", "In such a compound of Bi and V, HSE06's gap may be too wide as well as too narrow, and the levels' depths err with it.", "The remaining notes are on the crystal's structure and ground state.", "A real form can lie above another if it is made at high pressure or temperature. DFT can also misrank two forms, as r²SCAN puts rutile above anatase, and hcp Co above bcc.", "With spin–orbit coupling a gap in r²SCAN is usually too narrow, so it needn't be nearer the real one than the gap without."], "values": {"host_band_gap_eV": 3.73, "stable_charges": [1, -1], "transition_levels": [{"charges": "+1/-1", "above_valence_band_eV": 0.89, "below_conduction_band_eV": 2.84}]}, "structure": {"cell": {"a": 5.023, "b": 11.979, "c": 5.307}, "sites": [["Bi", "4c", 0, 0.1148, 0.25], ["V", "4c", 0, 0.3935, 0.25], ["O", "8d", 0.1467, 0.3076, 0.0436], ["O", "8d", 0.2442, 0.0343, 0.9154]], "relaxed_in": "r²SCAN", "starting_structure": "a measured one from the Crystallography Open Database"}, "ground_state": {"method": "r²SCAN", "program": "our DFT code", "energy_above_hull_meV_per_atom": 8, "magnetic_order": "none"}, "notes_on_the_results": {"notes": ["VASP then ran HSE06 on four of the defect's structures and on the perfect cell, with the atoms held. Those are the states that were stable in r²SCAN or might become so, and the hybrid hasn't tested any other charge. The valence-band top is the perfect cell's highest level, moved by r²SCAN's step from its k-point to the true top, and the gap of 3.7 eV is HSE06's by our DFT code. These values leave out spin–orbit coupling, which narrows the ground state's gap by 0.16 eV.", "As the Fermi level rises through the gap, the defect's charge goes from +1 to −1. (+1/−1) lies 0.89 eV above the valence-band top and 2.84 eV below the conduction-band bottom. It takes more than one electron at once (negative U), and there the charge 0 lies 0.25 eV higher.", "Counting from the valence-band top, the study from r²SCAN's energies, in the same gap, has (+1/−1) at 0.95 eV.", "At a charge of −1, it has 8 O at 2.53 to 2.65 Å, where Bi had 8 O at 2.34 to 2.66 Å. At a charge of +1, it has 8 O at 2.24 to 2.82 Å, where Bi had 8 O at 2.34 to 2.66 Å.", "The remaining notes are on the crystal's structure and ground state.", "The crystal lies 8 meV per atom above another structure of this formula, one from the Materials Project in space group I4_1/a.", "Without spin–orbit coupling, a wide gap in r²SCAN of an oxide of Bi is typically within about 10% of the measured edge of absorption."]}, "run_times": {"this_property": ["Our DFT code, r²SCAN single point (24 atoms, 32 k-points): 13 s on 4 vCPUs (Intel Xeon 6975P-C).", "Our DFT code, HSE06 single point with band energies (24 atoms, 36 k-points, bands at 6 k-points): 3.5 min on 16 vCPUs (AMD EPYC).", "Our DFT code, r²SCAN single point with band energies (24 atoms, 64 k-points, bands at 4 k-points): 14 s on 4 vCPUs (AMD EPYC 9R45).", "Our DFT code, r²SCAN DFPT Γ-point phonons, permittivity and Born charges with their ground state (24 atoms, 48 k-points, further k-points of its own for the field's response): 6.5 min on 16 vCPUs (Intel Xeon).", "Our DFT code, r²SCAN DFPT Γ-point phonons with their ground state (24 atoms, 192 k-points): 4.4 min on 16 vCPUs (Intel Xeon).", "pydefect, finite-size charge corrections, 17 runs: 2 to 4 s each on 4 vCPUs, summing to 51 s.", "Its runs, timed or not, include those on the perfect crystal, and the semilocal search for the defect's structures."]}}